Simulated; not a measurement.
{"formula": "BaCa2Au4", "space_group": "Immm", "property": "optical response and colour of a metal", "method": {"name": "r²SCAN", "program": "dft", "known_error": "In our tests on 21 metals, its reflectance near 633 nm missed the measured one by 4 percentage points in the median, but by 19 to 28 in copper, TiN and AuAl₂, and in an earlier test by 38 in VN."}, "notes": ["The spectrum is that of independent particles, without local fields or spin–orbit coupling. The free electrons' damping isn't calculated, but taken as 0.1 eV. The transitions between bands are smeared by 0.1 eV, and their lifetimes, which would smooth peaks and dips, are left out.", "A reflectance is a flat surface's at normal incidence, and the colour is that of its mirror reflection in daylight. They and ε are means over polarisations. The film is free-standing and has that mean ε, and the sunlight is AM1.5G. The sphere is far smaller than the wavelength, and a value for a range is a mean over photon energy. The dip is the lowest clear local minimum from 390 to 750 nm, and its place is only rough.", "r²SCAN puts the filled d bands of Au too high, so any transitions from them begin too low, in a true metal by some tenths of an eV.", "The lowest plasmon is taken as the first energy at which ε₁ rises through zero with an ε₂ under 2, or under 5 if that zero is sharp. The strongest peak of energy loss can lie far higher. Over 8 eV ε₁ often grazes zero, so the plasmon can be many eV wide, and another zero could have counted. Its energy hasn't been tested against measurement."], "structure": {"cell": {"a": 4.099, "b": 4.575, "c": 19.869}, "sites": [["Ba", "2a", 0, 0, 0], ["Ca", "4j", 0.5, 0, 0.3118], ["Au", "4i", 0, 0, 0.4274], ["Au", "4j", 0.5, 0, 0.1591]], "relaxed_in": "r²SCAN", "starting_structure": "a calculated one from the Alexandria database"}, "values": {"unscreened_plasma_energy_of_free_electrons_eV": 3.68, "least_unscreened_plasma_energy_over_polarisations_eV": 3.17, "polarisation_of_plasmon_and_onset": "along b", "lowest_plasmon_eV": 9.24, "interband_onset_eV": null, "reflectance_percent": {"450 nm": 44, "550 nm": 54, "633 nm": 49, "650 nm": 50}, "permittivity_at_633_nm": {"ε1": -3.4, "ε2": 14}, "dip_in_reflectance": {"wavelength_nm": 630, "reflectance_percent": 49}, "interband_ε2": {"0.5 eV": 40, "0.75 eV": 32, "1 eV": 21, "1.25 eV": 16, "1.5 eV": 16, "2 eV": 14, "3 eV": 6.4, "5 eV": 5.2}, "plasmonic_quality_−ε1/ε2_at_633_nm": 0.24, "colour_CIELAB": {"L*": 77, "a*": -5, "b*": 7, "C*": 9}, "sunlight_absorbed_by_an_opaque_piece_percent": 45, "daylight_through_a_10_nm_film_percent": 36, "width_of_hyperbolic_range_eV": 0.0, "absorption_of_a_small_sphere_in_water_um2_per_um3": {"400 to 700 nm": 29, "700 to 1350 nm": 8.9}, "mean_interband_ε2_from_800_to_2500_nm": 24}, "ground_state": {"method": "r²SCAN", "program": "dft", "energy_above_hull_meV_per_atom": 2, "magnetic_order": "none"}, "notes_on_the_results": {"notes": ["The free electrons' plasma energy is 3.68 eV (3.8 along a, 4.0 along b and 3.2 along c). The plasmon is given for light polarised along b, where the crystal conducts best. That polarisation's ε₁ first rises through zero at 1.99 eV, but with an ε₂ of 15 that is too damped to count as a plasmon. The lowest zero that is sharp, or has little loss, is the plasmon at 9.24 eV. By axis, the lowest plasmons are: none under 8 eV (a zero at 1.96 eV is too damped) along a, none under 8 eV (a zero at 1.99 eV is too damped) along b and 7.91 eV (a zero at 1.46 eV is too damped) along c.", "Up to 8 eV, the mean ε₂ of the transitions between bands has a local peak of 5.8 at 4.5 eV. For light polarised along b, the ε₂ of the transitions between bands is already over 1 at 0.3 eV, the lowest energy that is looked at, so no onset is given. A clear window, in which it stays under 1 just above the plasmon, is looked for only where the plasmon lies under 5 eV.", "At 633 nm, by axis, ε is 0.01 + 6.2i along a, −0.50 + 14i along b and −9.8 + 22i along c. Depending on the polarisation, it reflects 34% along a, 49% along b and 65% along c, a contrast of 31 points.", "Between 0.5 and 5 eV, a small sphere of it in water absorbs with its most prominent peak at 3.12 eV, where its cross-section for each volume is 53 μm² per μm³ and ε is −2.6 + 3.2i for the polarisation that absorbs most. By 5 eV that cross-section has risen further, to 77. The sphere's plasmon needs ε₁ near −3.5 and a small ε₂.", "From 1.96 eV to 5.99 eV, ε₁ is negative for one polarisation and positive for another, and that is the widest of several such stretches. But to count as hyperbolic it has to be larger in size than ε₂ in both, and no such range is 0.05 eV wide. Within that stretch it comes nearest at 4.77 eV, where ε is 2.6 + 5.9i along a, −2.2 + 5.1i along b and 0.54 + 5.3i along c."]}, "run_times": {"this_property": ["r²SCAN single point with independent-particle optics (7 atoms, 392 k-points, 67 empty bands): 32 min on 4 vCPUs (AMD EPYC)."]}}